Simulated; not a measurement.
{"formula": "Rb3Tl3ZnCl8", "space_group": "R-3m", "property": "relaxed structure and formation energy", "method": {"name": "r²SCAN+rVV10", "program": "our DFT code"}, "notes": ["A learned potential took the relaxation's first steps, and DFT finished it. No distortion of lower symmetry was looked for, except any that an order of spins or orbitals brings, so the crystal may be unstable against one.", "The values with spin–orbit coupling rest on a further run, with no atom moved. All the others leave it out. In our tests on six compounds, our DFT code and VASP differed by 0.01 eV per atom on average in the coupling's effect on the formation energy.", "The hull is built from a list of measured and predicted phases of these elements, in the same method. Most of those were relaxed by a learned potential and then loosely by DFT, which in a few left the potential's cell as it was.", "Without spin–orbit coupling, which lowers free atoms of Tl, Pb, Bi and Po, the cohesive energy is too high.", "A label such as Cl1 counts that element's sites, in the structure's order.", "The formation energy is relative to bcc Rb, hcp Tl, hcp Zn and Cl₂ molecules.", "Our list of phases has no other structure of this formula, so none was compared.", "Without spin–orbit coupling, the gap in r²SCAN+rVV10 of a halide of Tl or Pb is typically about 10% too narrow.", "With spin–orbit coupling a gap in r²SCAN+rVV10 is usually too narrow, so it needn't be nearer the real one than the gap without."], "structure": {"cell": {"a": 9.017, "c": 21.629}, "sites": [["Rb", "9d", 0.5, 0, 0.5], ["Tl", "9e", 0.5, 0, 0], ["Zn", "3b", 0, 0, 0.5], ["Cl", "6c", 0, 0, 0.2513], ["Cl", "18h", 0.1311, 0.8689, 0.5671]], "relaxed_in": "r²SCAN+rVV10", "before_relaxation": {"source": "a calculated one from the Alexandria database", "space_group": "R-3m", "cell": {"a": 9.185, "c": 22.129}, "sites": [["Rb", "9d", 0.5, 0, 0.5], ["Tl", "9e", 0.5, 0, 0], ["Zn", "3b", 0, 0, 0.5], ["Cl", "6c", 0, 0, 0.2512], ["Cl", "18h", 0.1307, 0.8693, 0.5669]]}}, "values": {"formation_energy_eV_per_atom": -1.636, "energy_above_hull_meV_per_atom": 88, "cohesive_energy_eV_per_atom": 3.09, "band_gap_eV": 4.05, "gap_is_direct": false, "least_direct_gap_eV": 4.07, "density_g_per_cm3": 3.99, "volume_Å3_per_atom": 33.84, "magnetic_order": "none", "formation_energy_with_spin_orbit_eV_per_atom": -1.601, "band_gap_with_spin_orbit_eV": 3.84, "least_direct_gap_with_spin_orbit_eV": 3.87, "dimensions_of_bonding": 3, "is_polar": false, "nearest_neighbours_Å": {"Zn–Cl": 2.51, "Tl–Cl": 3.15, "Rb–Cl": 3.18}, "neighbours": {"Rb": "6 Cl (2 at 3.18 and 4 at 3.26 Å) [RbCl₆ octahedron, angles 66 to 114°]", "Tl": "6 Cl (2 at 3.15 and 4 at 3.21 Å) [TlCl₆ octahedron, angles 67 to 113°]", "Zn": "6 Cl at 2.51 Å [ZnCl₆ octahedron]", "Cl1": "3 Tl at 3.15 Å and 3 Rb at 3.18 Å", "Cl2": "1 Zn at 2.51 Å, 2 Tl at 3.21 Å and 2 Rb at 3.26 Å"}, "lowest_mixture_of_other_formulas": [{"formula": "Rb3ZnCl5", "space_group": "I4/mcm", "share_of_atoms": 0.6, "formation_energy_eV_per_atom": -2.065, "structure_is_by_analogy": true}, {"formula": "TlCl", "space_group": "Pm-3m", "share_of_atoms": 0.4, "formation_energy_eV_per_atom": -1.214, "structure_is_from": "the Materials Project"}], "energy_above_that_mixture_meV_per_atom": 88}, "notes_on_the_results": {"notes": ["Through its 6 Cl, Tl shares edges with 4 Tl and 2 Zn. Through its 6 Cl, Zn shares edges with 6 Tl. That count leaves out Rb.", "No moments survive from a start with parallel spins.", "The band gap is indirect, from the zone-boundary point k = (0, 0, 1.5) to the zone-boundary point k = (0.5, 0, 0.5). The least direct gap lies at the zone-boundary point k = (0.5, 0, 0.5). Here k is in the reciprocal axes of the conventional cell."], "on_the_method": {"known_error": "On compounds with a large volume per atom in our tests, it missed measured formation enthalpies by 0.06 eV per atom and volumes by 1.7% on average. Its competing phases and elements may have used any of our builds. Put on one zero, their energies agreed within 0.13 meV per atom in nine of ten, but about one magnetic run in fifty ended in another state."}}, "run_times": {"relaxation_and_ground_state": ["The learned potential PET-MAD, first guess at the structure, which DFT may not use (15 atoms): 18 s on 4 vCPUs (AMD EPYC).", "Our DFT code, r²SCAN+rVV10 single point, 2 runs (15 atoms): 9 s (16 k-points) and 18 s (3×3×3 k-mesh, spin-polarised) on 4 vCPUs (Intel Xeon).", "Our DFT code, r²SCAN+rVV10 relaxation, 2 runs (15 atoms): 9 s (3×3×3 k-mesh, 5 steps) and 11 s (80 k-points, 2 steps) on 16 vCPUs (Intel Xeon).", "Our DFT code, r²SCAN+rVV10 single point with band energies, 2 runs (15 atoms, 3×3×3 k-mesh): 9 s (bands at 36 k-points) and 11 s (bands at 44 k-points) on 16 vCPUs (Intel Xeon).", "Our DFT code, r²SCAN+rVV10 single point with band energies (15 atoms, 3×3×3 k-mesh, bands at 15 k-points): 28 s on 4 vCPUs (Intel Xeon).", "Our DFT code, r²SCAN+rVV10+SOC single point with band energies, 2 runs (15 atoms, 16 k-points): 11 s (bands at 8 k-points) and 13 s (with a search for the band edges over many further k-points) on 16 vCPUs (Intel Xeon).", "Together these used 22 vCPU-minutes."]}}